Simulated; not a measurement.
{"formula": "MnGeP2", "space_group": "I-42d", "property": "relaxed structure and ground state", "method": {"name": "optB88-vdW", "program": "VASP 6.6.1", "in_general": "The crystal is relaxed with density functional theory in VASP, a plane-wave PAW code, using optB88-vdW, a nonlocal van der Waals functional, with spin. DFT starts from a learned potential's guess (PET-MAD or PET-OMat) where that lies near the starting structure, and from the starting structure too where the guess goes far. A few collinear magnetic orders are tried wherever a moment survives, and the relaxation keeps the starting symmetry unless such an order lowers it. All this is at 0 K, for perfectly ordered crystals, without zero-point energy, spin–orbit coupling or a Hubbard U. VASP gives the energies, forces and stresses, and our own optimiser moves the atoms and the cell, with the stress corrected for the finite cutoff.", "caveats": ["This functional's exchange is a GGA's, which makes a magnetic insulator's gap far too narrow, or closes it. In our test rev-vdW-DF2 gave NiCl₂ 1.0 eV, where HSE06 gave 4.2."]}, "notes": ["This functional's exchange is a GGA's, which makes a magnetic insulator's gap far too narrow, or closes it. In our test rev-vdW-DF2 gave NiCl₂ 1.0 eV, where HSE06 gave 4.2."], "values": {"volume_Å3_per_atom": 20.34, "density_g_per_cm3": 3.87, "formation_energy_eV_per_atom": -0.105, "band_gap_eV": 0.37, "least_direct_gap_eV": 0.57, "magnetic_order": "antiferromagnetic", "net_spin_moment_μB_per_formula_unit": 0.0, "largest_atomic_spin_moment_μB": 3.41}, "structure": {"cell": {"a": 5.544, "c": 10.591}, "sites": [["Mn", "4a", 0, 0, 0], ["Ge", "4b", 0, 0, 0.5], ["P", "8d", 0.2502, 0.25, 0.125]], "relaxed_in": "optB88-vdW", "starting_structure": "a calculated one from the Alexandria database", "before_relaxation": {"space_group": "I-42d", "cell": {"a": 5.5, "c": 10.689}, "sites": [["Mn", "4a", 0, 0, 0], ["Ge", "4b", 0, 0, 0.5], ["P", "8d", 0.2387, 0.25, 0.125]]}}, "notes_on_the_results": {"notes": ["Relaxed MnGeP₂: space group I-42d, 8 atoms in the primitive cell, 20.34 Å³ per atom, 3.87 g/cm³", "Neighbours: Mn has 4 P at 2.37 Å [MnP₄ tetrahedron]. Ge has 4 P at 2.36 Å [GeP₄ tetrahedron]. P has 2 Ge at 2.36 Å and 2 Mn at 2.37 Å. The shortest Mn–Mn distance is 3.83 Å, Mn–Ge 3.83 Å and Ge–Ge 3.83 Å.", "Formation energy: −0.105 eV per atom, from antiferromagnetic γ-Mn (space group I4/mmm, not its usual form), Ge (space group Fd-3m) and black P (space group Cmce; measured enthalpies usually start from red P or else from white P, which lies higher).", "Magnetism: antiferromagnetic, with no net moment. Spins are opposed in all of the Mn–Mn pairs at 3.83 Å and in none at 5.54 Å. The spins form alternating (001) layers, 2.6 Å apart. The moments within atomic spheres, whose radii are about 0.4 of each atom's shortest bond and so grow with it, are Mn ±3.41 μB.", "This is the lowest state found from 15 collinear starts. On one structure close to the final one, rougher runs with fewer k-points give the states these energies in meV per Mn, by the share of Mn–Mn pairs that are opposed: this order (all at 3.83 Å and none at 5.54 Å), −274; 3/4 at 3.83 Å and half at 5.54 Å, −209; half at 3.83 Å and none at 5.54 Å, −116; half at 3.83 Å and all at 5.54 Å, −115; parallel, 0. With each relaxed and with the full k-points, this state lies 229 meV per Mn below parallel spins. The list leaves out further states, from −69 up. In the list, the states at −209, −116, −115 and 0 are metals.", "Band gap (optB88-vdW): 0.37 eV, indirect, from the zone-boundary point k = (0.5, 0.5, 0.5) to the zone-boundary point k = (0, 0, 1). The least direct gap is 0.57 eV, at a point near k = (0.05, 0.01, 1). Here k is in the reciprocal axes of the conventional cell."]}, "run_times": {"this_calculation": ["The learned potential PET-OMat, first guess at the structure, which DFT may not use (8 atoms): 13 s on 4 vCPUs (AMD EPYC).", "VASP, optB88-vdW single point, 12 runs (8 atoms): from 36 s (147 k-points, light settings) to 2.5 min (288 k-points, spin-polarised) on 16 vCPUs, summing to 16 min.", "VASP, optB88-vdW single point, 9 runs (spin-polarised, light settings): from 98 s (16 atoms, 64 k-points) to 7.1 min (32 atoms, 32 k-points) on 32 vCPUs, summing to 25 min.", "The learned potential PET-OMat, finite-difference Hessian to precondition DFT's relaxation, 3 runs (8 atoms): 10 to 11 s each on 4 vCPUs (AMD EPYC), summing to 31 s.", "VASP, optB88-vdW relaxation, 3 runs (8 atoms, 147 k-points, spin-polarised): from 5.5 min (5 steps) to 8.4 min (8 steps) on 16 vCPUs, summing to 22 min.", "VASP, optB88-vdW single point with band energies, 3 runs (8 atoms, 147 k-points, spin-polarised): from 2.0 min (bands at 15 k-points) to 6.0 min (bands at 165 k-points) on 16 vCPUs (Intel Xeon), summing to 10 min.", "Together these used 26 vCPU-hours."]}}